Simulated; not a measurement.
{"formula": "MgBe2P2", "space_group": "P-3m1", "property": "large polarons", "method": {"name": "r²SCAN, by Fröhlich's model and Feynman's solution of it, from the band masses, the Born charges and the vibrations at Γ", "program": "dft", "known_error": "In our tests on six simple semiconductors and halides, the electrons' coupling lay within 20% of the value that follows from measurements in five (listed by Devreese, arXiv:cond-mat/0004497) and was half of it in CuCl (whose measured phonon we took from memory), and holes, edges of d or f bands and compounds of Pb, Bi or Po weren't tested."}, "notes": ["Masses are in electron masses, at the polar phonons' energy from each band edge, and α is the Fröhlich coupling. The model leaves out short-range forces, which can trap a carrier whatever its α."], "caution": "Some of these results are doubtful; see the notes after them.", "values": {"electron_frohlich_coupling": 0.529, "electron_polaron_binding_meV": 27, "electron_polaron_mass_m_e": 0.36, "hole_frohlich_coupling": 0.711, "hole_polaron_binding_meV": 36, "hole_polaron_mass_m_e": 0.75, "mean_longitudinal_polar_phonon_meV": 50}, "structure": {"cell": {"a": 3.645, "c": 6.203}, "sites": [["Mg", "1a", 0, 0, 0], ["Be", "2d", "1/3", "2/3", 0.3738], ["P", "2d", "1/3", "2/3", 0.7329]], "relaxed_in": "r²SCAN", "starting_structure": "a calculated one from the Materials Project"}, "ground_state": {"method": "r²SCAN", "program": "dft", "energy_above_hull_meV_per_atom": 0, "magnetic_order": "none"}, "notes_on_the_results": {"notes": ["ε∞ is 8.63 and ε₀ is 16.4, and 1/ε∞ − 1/ε₀, as a mean over directions, is 0.0549. The longitudinal polar modes that screen most lie between 29 and 71 meV.", "Electrons, at K: the conductivity mass is 0.33, and α uses ⟨√m⟩² = 0.33. Summed over the polar modes, α is 0.53, and with a mean phonon of 50 meV the length √(ħ/2mω) is 15.2 Å. The polaron is bound by 26.5 meV, and its mass is 0.36.", "Holes, at Γ: the conductivity mass is 0.66, and α uses ⟨√m⟩² = 0.59, over 2 bands. Summed over the polar modes, α is 0.71, and with a mean phonon of 50 meV the length √(ħ/2mω) is 11.3 Å. The polaron is bound by 36.0 meV, and its mass is 0.75. By direction and band, the masses run from about 0.19 to 1.4 or more, so one mass stands for them only roughly.", "With so narrow a calculated gap, ε∞ and a light band's mass can be far off, and the polarons' values with them.", "The remaining notes are on the crystal's structure and ground state.", "At its size, the gap in r²SCAN is typically 20 to 40% too narrow, by our tests, and can be under half the real one."]}, "run_times": {"this_property": ["r²SCAN DFPT Γ-point phonons, permittivity and Born charges with their ground state (5 atoms, 196 k-points, 405-point k-mesh for the density and further k-points of its own for the field's response): 25 s on 4 vCPUs (AMD EPYC).", "r²SCAN single point with band energies, 3 runs (5 atoms, 196 k-points): from 3 s (bands at 1 k-point) to 5 s (bands at 71 k-points) on 4 vCPUs (AMD EPYC), summing to 12 s.", "Together these used 2.5 vCPU-minutes."]}}